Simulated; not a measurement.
{"formula": "RbTlCuBr4", "space_group": "P-1", "property": "relaxed structure and formation energy", "method": {"name": "r²SCAN+rVV10", "program": "our DFT code"}, "notes": ["The values with spin–orbit coupling rest on a further run, with no atom moved and the spins started along c. All the others leave it out. In our tests on six compounds, our DFT code and VASP differed by 0.01 eV per atom on average in the coupling's effect on the formation energy.", "The hull is built from a list of measured and predicted phases of these elements, in the same method. Most of those were relaxed by a learned potential and then loosely by DFT, which in a few left the potential's cell as it was.", "In our tests the cohesive energies of 22 transition metals missed by 0.4 eV per atom on average, and a compound carries its elements' errors in proportion.", "Without spin–orbit coupling, which lowers free atoms of Tl, Pb, Bi and Po, the cohesive energy is too high.", "A label such as Br1 counts that element's sites, in the structure's order.", "The formation energy is relative to bcc Rb, hcp Tl, fcc Cu and solid Br₂.", "Our list of phases has no other structure of this formula, so none was compared.", "r²SCAN binds monovalent Cu in halides too weakly against divalent Cu and the metal, by 0.3 to 0.5 eV for each Cu atom in our tests against measurement. So it makes the real CuCl, CuBr and CuI unstable, and halides with less Cu too stable.", "Its gap is called direct or indirect in the zone of the magnetic cell, which is twice as large as the crystal's primitive cell and folds its bands.", "Without a U, the gap in r²SCAN+rVV10 of a compound with moments on an open d shell can be several times too narrow.", "r²SCAN+rVV10 can choose the wrong magnetic order, or give one to a crystal that really has none."], "caution": "Some of these results are doubtful; see the notes after them.", "values": {"formation_energy_eV_per_atom": -1.001, "energy_above_hull_meV_per_atom": 37, "cohesive_energy_eV_per_atom": 2.89, "band_gap_eV": 0.35, "gap_is_direct": false, "least_direct_gap_eV": 0.46, "density_g_per_cm3": 5.11, "volume_Å3_per_atom": 31.25, "magnetic_order": "antiferromagnetic", "kind_of_order_is_decided_in_this_method": true, "net_moment_μB_per_formula_unit": 0.0, "formation_energy_with_spin_orbit_eV_per_atom": -0.975, "band_gap_with_spin_orbit_eV": 0.33, "dimensions_of_bonding": 3, "is_polar": false, "nearest_neighbours_Å": {"Cu–Br": 2.34, "Tl–Br": 3.29, "Rb–Br": 3.34}, "neighbours": {"Rb": "9 Br at 3.34 to 3.70 Å", "Tl": "8 Br at 3.29 to 3.74 Å [1 more Br at 4.43 Å]", "Cu": "4 Br at 2.34 to 2.44 Å [CuBr₄ tetrahedron, angles 98 to 126°]", "Br1 and Br4": "1 Cu at 2.34 to 2.36 Å, 2 Tl at 3.29 to 3.51 Å and 2 Rb at 3.43 to 3.70 Å", "Br2": "1 Cu at 2.38 Å, 3 Tl (1 at 3.29, 1 at 3.37 and 1 at 3.74 Å) and 1 Rb at 3.34 Å", "Br3": "1 Cu at 2.44 Å, 4 Rb at 3.44 to 3.70 Å and 1 Tl at 3.50 Å"}, "shortest_distances_of_other_pairs_Å": {"Rb–Cu": 3.82, "Tl–Cu": 3.89}, "lowest_mixture_of_other_formulas": [{"formula": "RbCuBr3", "space_group": "I4/mcm", "share_of_atoms": 0.714, "formation_energy_eV_per_atom": -1.071, "structure_is_from": "OQMD"}, {"formula": "TlBr", "space_group": "Pm-3m", "share_of_atoms": 0.286, "formation_energy_eV_per_atom": -0.954, "structure_is_from": "the Materials Project"}], "energy_above_that_mixture_meV_per_atom": 37}, "structure": {"cell": {"a": 6.944, "b": 7.044, "c": 9.451, "alpha": 108.57, "beta": 92.8, "gamma": 90.52}, "sites": [["Rb", "2i", 0.2431, 0.199, 0.028], ["Tl", "2i", 0.2618, 0.3252, 0.5977], ["Cu", "2i", 0.2572, 0.8127, 0.2346], ["Br", "2i", 0, 0.0327, 0.3092], ["Br", "2i", 0.2066, 0.5654, 0.3518], ["Br", "2i", 0.2639, 0.6535, 0.9642], ["Br", "2i", 0.4908, 0.9464, 0.7056]], "relaxed_in": "r²SCAN+rVV10", "before_relaxation": {"source": "a calculated one from the Alexandria database", "space_group": "P2_1/m", "cell": {"a": 7.343, "b": 7.274, "c": 9.751, "beta": 108.99}, "sites": [["Rb", "2e", 0.2153, 0.25, 0.0466], ["Tl", "2e", 0.281, 0.25, 0.5686], ["Cu", "2e", 0.7817, 0.25, 0.2134], ["Br", "2e", 0.5908, 0.25, 0.3718], ["Br", "2e", 0.6502, 0.25, 0.9528], ["Br", "4f", 0.0045, 0.5062, 0.2823]]}}, "notes_on_the_results": {"notes": ["DFT reaches this structure both by itself and after a learned potential has taken the relaxation's first steps. No distortion of lower symmetry was looked for, except any that an order of spins or orbitals brings, so the crystal may be unstable against one.", "The crystal's relaxation began in space group P2_1/m with 14 atoms in the primitive cell, and didn't keep that symmetry.", "Through its 8 Br, Tl shares edges with 4 Tl and 3 Cu, and corners with 2 Tl and 2 Cu. Through its 4 Br, Cu shares edges with 3 Tl, and corners with 2 Tl. That count leaves out Rb.", "Spin–orbit coupling changes the gap by at most a third, and on average narrows the direct gaps by under a third of the least one, so the bands are taken not to be inverted by it. Its band edges weren't searched for again with spin–orbit coupling, so its gap with that may be too wide."], "on_the_method": {"known_error": "On compounds with a large volume per atom in our tests, it missed measured formation enthalpies by 0.06 eV per atom and volumes by 1.7% on average. Its competing phases and elements may have used any of our builds. Put on one zero, their energies agreed within 0.13 meV per atom in nine of ten, but about one magnetic run in fifty ended in another state."}}, "run_times": {"relaxation_and_ground_state": ["The learned potential PET-MAD, first guess at the structure, which DFT may not use (14 atoms): 15 s on 4 vCPUs (Intel Xeon).", "Our DFT code, r²SCAN+rVV10 single point, 2 runs (14 atoms, 24 k-points, spin-polarised): 43 to 64 s each on 4 vCPUs (Intel Xeon).", "Our DFT code, r²SCAN+rVV10 single point, 17 runs (light settings): from 11 s (14 atoms, 72 k-points, spin-polarised) to 44 s (28 atoms, 40 k-points, spin-polarised) on 16 vCPUs, summing to 6.8 min.", "Our DFT code, r²SCAN+rVV10 relaxation, 9 runs (spin-polarised): from 17 s (14 atoms, 36 k-points, 2 steps) to 3.5 min (28 atoms, 24 k-points, 17 steps) on 16 vCPUs, summing to 13 min.", "Our DFT code, r²SCAN+rVV10 single point with band energies, 4 runs (28 atoms, spin-polarised): from 60 s (18 k-points, bands at 15 k-points) to 2.6 min (108 k-points, bands at 109 k-points) on 16 vCPUs, summing to 6.9 min.", "Our DFT code, r²SCAN+rVV10+SOC single point with band energies (28 atoms, 18 k-points, bands at 15 k-points): 2.3 min on 16 vCPUs (Intel Xeon).", "Together these used 7.7 vCPU-hours."]}}